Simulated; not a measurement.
{"property": "how strain changes a hop's barrier", "host": "wurtzite GaN", "formula": "GaN", "defect": "an interstitial Fe", "symbol": "Fe_i", "method": "Plane-wave PAW DFT, in a supercell of 156 sites with one k-point away from Γ, Gaussian smearing of 0.01 eV and no symmetry, at 0 K and without vibrations, dispersion or spin–orbit coupling. The starts are the lowest form and the highest saddle of the lowest path for long-range travel that a search with elastic bands had found in r²SCAN, without strain and with an older build. r²SCAN relaxed the atoms to 0.005 eV/Å without strain, and to 0.01 at each strain of the series. The saddle, to twice those forces, came from a minimum-mode search that tested its curvature and order once but not its ends, and was mostly followed by relaxations across that mode and our own Newton steps along it. HSE06, PBEsol and DD-r²SCAN each moved the atoms again, without strain. Each method has its own lattice and elastic constants, and its cutoff's middle is 570 eV in r²SCAN, 510 eV in HSE06, 510 eV in PBEsol and 570 eV in DD-r²SCAN. DD-r²SCAN is a dielectric-dependent global hybrid on r²SCAN, whose 18.4% of exact exchange is the inverse of r²SCAN's optical permittivity. Each relaxed cell was searched for lower electronic states, with an open shell's net spin held. A strained one starts from the unstrained structure and magnetic order, so another form may come lower under strain. Dipoles come from the stress less the perfect supercell's, averaged over the defect's own symmetry. Charged formation energies have Kumagai and Oba's correction, with r²SCAN's static permittivity and its slope in the strain. Their dipoles take the band edge's own slope, in place of the program's estimated offset. A barrier is a plain difference of energies.", "known_error": "This kind missed its check against measurements. The main methods missed five measured migration volumes, all small, by 93% of their mean size on average. Only one was in a host with a gap, germanium, where r²SCAN has the right sign but over twice the size. No saddle's anisotropy was checked. A migration volume can depend on the supercell's size, mostly in oxides and Ge. In r²SCAN a larger supercell changed 13 of 77 migration volumes by over 10% and 0.5 Å³, with a median of 19% among those. Ten of them were among the 32 in oxides, and two among the five in Ge.", "definitions": "Strain and stress are positive in tension. The conventional cell's a lies along x and its b in the plane of x and y, and tensors are listed as xx, yy, zz, yz, xz and xy. The elastic dipole is minus the formation energy's slope in the strain, with the atoms' chemical potentials fixed. The relaxation volume is that energy's slope in the pressure, where 1 Å³ is 6.24 meV/GPa. It's the crystal's change of volume at a fixed number of sites. An atom's listed neighbours are only its nearest, and may leave out bonds that are over about a tenth longer. A charged defect's values depend on where its electrons go, and have the Fermi level tied to the valence band's top unless they name the conduction band. Where a strain splits either edge, dipoles and slopes take its mean. The barrier is the saddle's energy over the lowest form's, which needn't lie beside it, and leaves out the defect's formation. The migration dipole is the saddle's less the mean over the lowest form's orientations, and a positive migration volume means that pressure raises the barrier. Under biaxial strain the crystal is a film on the named plane with a free face, and under uniaxial stress a bar along the named direction with free sides, both by linear elasticity. Slopes are for the printed orientation under each equivalent plane or direction. The series takes at each sign the one that lowers the energy most, as if the defect could turn, and does so for the form and the saddle separately, so it gives the easiest copy of this hop, which needn't be enough for long-range travel. The barrier's slopes hold only while a strain splits the lowest form's orientations by less than kT.", "notes": ["This charge needn't be the stable one at a given Fermi level.", "Without strain, one such path runs only within one plane, or any equivalent one, and the search found none as low that spreads further.", "All the methods share a supercell and k-point that needn't have the host's symmetry. Where an unpaired electron has nearly equal orbitals to choose from, that can pick one or turn the dipole.", "HSE06 has no value for the saddle, since an atom moved 0.52 Å from r²SCAN's structure.", "DD-r²SCAN has no value for the saddle, since an atom moved 0.51 Å from r²SCAN's structure.", "The series has no value for the saddle at any strain, since its run didn't finish."], "host_crystal": {"space_group": "P6_3mc", "a_b_c_Å": {"r²SCAN": [3.184, 3.184, 5.184], "HSE06": [3.185, 3.185, 5.178], "PBEsol": [3.183, 3.183, 5.185], "DD-r²SCAN": [3.171, 3.171, 5.157]}, "volume_per_atom_Å3": {"r²SCAN": 11.38, "HSE06": 11.37, "PBEsol": 11.37, "DD-r²SCAN": 11.23}, "bulk_modulus_GPa": {"r²SCAN": 196, "HSE06": 199, "PBEsol": 189, "DD-r²SCAN": 209}, "elastic_constants_in_r²SCAN_GPa": {"C11": 362, "C12": 133, "C13": 94, "C33": 400, "C44": 98, "C66": 115}, "band_gap_eV": {"r²SCAN": 2.37, "HSE06": 3.22, "PBEsol": 1.89, "DD-r²SCAN": 3.81}, "gap_under_pressure_meV_per_GPa": {"r²SCAN": 35.7, "HSE06": 38.6, "PBEsol": 34.9, "DD-r²SCAN": 37.6}}, "lowest_form": {"charge": 2, "net_spin_μB": 4, "structure_in_r²SCAN": {"point_group_within_0.04_Å": "3m", "in_words": "One Fe lies between the sites, with 3 N at 1.92 Å and 6 Ga at 2.40 to 2.50 Å. The largest moments, in μB, are 3.07 on Fe, 0.19 on N, 0.19 on N and 0.19 on N.", "nearest_atoms_Å": ["Fe 0.00 0.00 0.00", "N -1.61 -0.93 0.51", "N 1.60 -0.93 0.51", "N 0.00 1.85 0.51", "Ga 0.00 -2.02 1.30", "Ga -1.75 1.01 1.30", "Ga 1.75 1.01 1.31", "Ga 1.67 -0.96 -1.58", "Ga 0.00 1.93 -1.58", "Ga -1.67 -0.96 -1.58"]}, "Bader_charges_and_volumes_in_r²SCAN": "Fe +0.97 e and 9.2 Å³; the perfect host's Ga +1.67 e and 9.2 Å³; the perfect host's N -1.67 e and 13.6 Å³", "elastic_dipole_eV": {"r²SCAN": [19.5, 19.5, 15.4, 0.0, 0.0, 0.0], "HSE06": [18.8, 18.8, 12.9, 0.0, 0.0, 0.0], "PBEsol": [18.3, 18.3, 15.5, 0.0, 0.0, 0.0], "DD-r²SCAN": [19.6, 19.6, 12.9, 0.0, 0.0, 0.0]}, "relaxation_volume_Å3": {"r²SCAN": 14.8, "HSE06": 13.6, "PBEsol": 14.7, "DD-r²SCAN": 13.3}, "relaxation_volume_with_the_Fermi_level_at_the_conduction_band_Å3": {"r²SCAN": 26.3, "HSE06": 25.9, "PBEsol": 25.9, "DD-r²SCAN": 25.4}}, "saddle": {"charge": 2, "net_spin_μB": 4, "structure_in_r²SCAN": {"point_group_within_0.04_Å": "1", "in_words": "One Fe lies between the sites, with 2 N at 1.79 to 1.91 Å and 3 Ga at 2.28 to 2.46 Å. One Ga lies between the sites, with 2 N at 1.85 to 1.90 Å, 2 N at 2.11 Å, 1 Fe at 2.28 Å and 2 Ga at 2.58 to 2.62 Å. A site of Ga, which in the perfect crystal has 4 neighbours at a mean 1.95 Å, is empty, with 3 N at 2.02 to 2.14 Å and 1 N at 2.30 Å from its middle. The host's other largest moves are N by 0.35 Å and Ga by 0.34 Å. The largest moments, in μB, are 3.10 on Fe, 0.20 on N and 0.13 on N.", "nearest_atoms_Å": ["Ga -0.50 -0.05 -0.95", "Fe 0.80 0.05 0.91", "N -0.29 0.01 2.34", "N -2.03 0.98 -0.73", "N -0.29 -1.92 -0.70", "N 1.34 0.93 -0.69", "N -0.33 -0.01 -3.06", "Ga 1.38 1.05 2.93", "Ga 3.07 -0.05 -0.04", "Ga -2.06 1.02 -2.71", "Ga -0.29 -2.00 -2.69"]}, "Bader_charges_and_volumes_in_r²SCAN": "Fe +0.99 e and 10.4 Å³; Ga +1.53 e and 9.2 Å³", "elastic_dipole_eV": {"r²SCAN": [22.1, 20.5, 21.6, 0.8, 0.1, -0.8], "PBEsol": [21.6, 19.7, 18.9, 0.7, 0.3, -1.0]}, "relaxation_volume_Å3": {"r²SCAN": 17.5, "PBEsol": 17.0}, "relaxation_volume_with_the_Fermi_level_at_the_conduction_band_Å3": {"r²SCAN": 28.9, "PBEsol": 28.2}}, "hop": {"largest_moves_between_its_ends": "Fe by (-1.6, 2.8, 0.0) Å", "barrier_eV": {"r²SCAN": 0.98, "PBEsol": 1.06}, "migration_dipole_eV": {"r²SCAN": [2.6, 1.0, 6.2, 0.8, 0.1, -0.8], "PBEsol": [3.4, 1.5, 3.5, 0.7, 0.3, -1.0]}, "migration_volume_Å3": {"r²SCAN": 2.7, "PBEsol": 2.4}, "slopes_of_the_barrier": {"meV_per_%_of_biaxial_strain": {"(0 0 1)": {"r²SCAN": -6, "PBEsol": -32}}, "meV_per_%_of_strain_under_uniaxial_stress": {"[1 0 0]": {"r²SCAN": -13, "PBEsol": -24}, "[1 1 0]": {"r²SCAN": 12, "PBEsol": 7}, "[0 1 0]": {"r²SCAN": -6, "PBEsol": -15}}}, "classical_rates_with_an_assumed_prefactor_of_1e13_per_s": {"at_400_°C": {"log10_of_hops_per_s": {"r²SCAN": 5.6, "PBEsol": 5.1}, "factor_at_1_GPa_of_pressure": {"r²SCAN": 0.75, "PBEsol": 0.78}, "range_of_the_methods_in_decades": 0.6}, "at_1000_°C": {"log10_of_hops_per_s": {"r²SCAN": 9.1, "PBEsol": 8.8}, "factor_at_1_GPa_of_pressure": {"r²SCAN": 0.86, "PBEsol": 0.87}, "range_of_the_methods_in_decades": 0.3}}}, "agreement_of_the_methods": "Each of the defect's volumes and slopes has 2 to 4 methods. Of the 9 that aren't close to zero, they agree on every sign, and their range is a median 11% of the largest size.", "series_in_r²SCAN": {"hydrostatic_pressure": {"volume_change_%": [-1.5, 0.0, 1.5], "pressure_GPa": [3.05, 0.0, -2.84], "lowest_form": {"mean_distance_from_Fe_to_its_3_nearest_N_Å": [1.922, 1.921, 1.922]}, "saddle": {"mean_distance_from_Fe_to_its_2_nearest_N_Å": [null, 1.852, null]}, "barrier_eV": [null, 0.983, null]}, "biaxial_strain_on_(0 0 1)": {"strain_%": [-2.0, -1.0, 0.0, 1.0, 2.0], "stress_GPa": [-9.67, -4.67, 0.0, 4.32, 8.31], "volume_change_per_unit_strain": 1.53, "lowest_form": {"mean_distance_from_Fe_to_its_3_nearest_N_Å": [1.898, 1.91, 1.921, 1.932, 1.943]}, "saddle": {"mean_distance_from_Fe_to_its_2_nearest_N_Å": [null, null, 1.852, null, null]}, "barrier_eV": [null, null, 0.983, null, null]}, "uniaxial_stress_along_[1 0 0]_unless_another_is_named": {"strain_%": [-1.0, 0.0, 1.0], "stress_GPa": [-3.1, 0.0, 2.98], "volume_change_per_unit_strain": 0.52, "lowest_form": {"mean_distance_from_Fe_to_its_3_nearest_N_Å": [1.918, 1.921, 1.926]}, "saddle": {"mean_distance_from_Fe_to_its_2_nearest_N_Å": [null, 1.852, null]}, "barrier_eV": [null, 0.983, null]}}, "run_times": ["r²SCAN relaxation and search for lower states of the perfect supercell, in the DFT code (156 atoms): 181 s on 8 vCPUs (AMD EPYC).", "r²SCAN relaxation and search for lower states, in the DFT code (157 atoms): 289 s on 8 vCPUs (AMD EPYC).", "r²SCAN relaxations and searches for lower states under strain of the perfect supercell, in the DFT code, 4 runs (156 atoms): 207 to 513 s each on 8 vCPUs (AMD EPYC).", "r²SCAN relaxations and searches for lower states under strain, in the DFT code (157 atoms): 2,063 s on 8 vCPUs (Intel Xeon).", "r²SCAN saddle search and search for lower states, in the DFT code (157 atoms): 2,788 s on 8 vCPUs (AMD EPYC).", "HSE06 relaxation and search for lower states of the perfect supercell, in the DFT code (156 atoms): 30 s on one H200.", "HSE06 relaxation and search for lower states, in the DFT code (157 atoms): 2,004 s on 16 vCPUs (Intel Xeon).", "HSE06 saddle search and search for lower states, in the DFT code (157 atoms): 6,023 s on 16 vCPUs (AMD EPYC).", "PBEsol relaxation and search for lower states of the perfect supercell, in the DFT code (156 atoms): 77 s on 8 vCPUs (AMD EPYC).", "PBEsol relaxation and search for lower states, in the DFT code (157 atoms): 181 s on 8 vCPUs (Intel Xeon).", "PBEsol saddle search and search for lower states, in the DFT code (157 atoms): 2,012 s on 8 vCPUs (Intel Xeon).", "DD-r²SCAN relaxation and search for lower states of the perfect supercell, in the DFT code (156 atoms): 40 s on one H200.", "DD-r²SCAN relaxation and search for lower states, in the DFT code (157 atoms): 79 s on one H100.", "DD-r²SCAN saddle search and search for lower states, in the DFT code (157 atoms): 236 s on one H100."]}